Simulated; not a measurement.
{"formula": "Ir3Ge7", "space_group": "Im-3m", "property": "dilute substitutional solute", "of": {"solute": "As"}, "method": {"name": "r²SCAN supercell, relaxed in a fixed cell and corrected for its strain", "program": "dft", "known_error": "In pure non-magnetic metals, plain r²SCAN missed 22 measured heats of solution by 0.13 eV on average and up to 0.5, 32 changes of volume by 0.6 Å³ and up to 3.8, with transition metals' the worst, and 18 bindings with a vacancy by 0.07 eV and up to 0.2, and all three heats at saturation were 0.3 to 0.7 eV too high; no compound was checked."}, "notes": ["One atom of As took the place of one of Ge or Ir in a supercell of 80 atoms that repeats every 12.3 Å, and the atoms were relaxed in the fixed cell. Each of three unlike sites was calculated.", "An element's sites are numbered in the order in which the structure lists them.", "The values leave out spin–orbit coupling."], "caution": "Some of these results are doubtful; see the notes after them.", "structure": {"cell": {"a": 8.704}, "sites": [["Ir", "12e", 0.3398, 0, 0], ["Ge", "12d", 0.25, 0, 0.5], ["Ge", "16f", 0.1673, 0.1673, 0.1673]], "relaxed_in": "r²SCAN", "starting_structure": "a calculated one from the Materials Project"}, "values": {"replaces": "Ge", "site": ["Ge", "12d", 0.25, 0, 0.5], "heat_of_solution_from_its_element_eV": 0.45, "chemical_potential_of_the_replaced_atom_for_that_heat_from_its_element_eV": 0.0, "heat_of_solution_at_saturation_eV": 0.88, "change_of_volume_Å3_per_solute_atom": 3.0}, "ground_state": {"method": "r²SCAN", "program": "dft", "energy_above_hull_meV_per_atom": 10, "magnetic_order": "none"}, "notes_on_the_results": {"notes": ["Its heat of solution on Ge1 is 0.45 eV, counted from black As (space group Cmce, not its usual form). That is for the growth of the host that favours the solute most, with a chemical potential, counted from the element at 0 K, of 0.00 eV for Ge, in equilibrium with elemental Ge. The heat would be 0.48 eV on Ge2 and 3.48 eV on Ir, in the growth that favours each. At saturation the heat on Ge1 is 0.88 eV, with chemical potentials, counted from the elements at 0 K, of −0.43 eV for As and 0.00 eV for Ge, in equilibrium with elemental Ge, solid Ir₄Ge₅ from the Materials Project and solid IrAs₂ from the Materials Project. The higher the heat at saturation, the less dissolves.", "With the As on Ge1, relaxing moves the nearest atoms: 4 Ir by under 0.01 Å; 4 Ge by 0.01 Å outwards. The As stays on the site, and as nearest neighbours has 4 Ir at 2.58 Å and 4 Ge at 3.09 Å. By the cell's stress and the host's bulk modulus, each atom of As would swell the crystal by 3.0 Å³, or 18% of a mean atom's volume. This state has no moments, and no run started with one on the solute.", "On Ge2 the As would change the volume by +2.8 Å³, and has 3 Ir at 2.52 Å and 4 Ge at 2.54 to 2.96 Å. On Ir it would change the volume by +17.0 Å³, ends 0.66 Å off the site, and has 5 Ge at 2.37 to 2.61 Å.", "No site between the atoms was calculated. Each cell was relaxed again after the As had been pushed 0.3 Å off its place, so that no symmetry could hold it. That lowered the cell's energy by 0.09 eV for the lone As on Ir, and the results above are for that form. A lower form may still have been missed. Zero-point motion and the entropy of vibrations are left out.", "The remaining notes are on the crystal's structure and ground state.", "Spin–orbit coupling takes the ground state's density of states at the Fermi level from 0.07 to 0.13 per eV per atom."]}, "run_times": {"this_property": ["Choice of a supercell: 2 s on 16 vCPUs (AMD EPYC).", "r²SCAN single point (20 atoms, 500 k-points): 18 s on 4 vCPUs (AMD EPYC 9R45).", "r²SCAN single point, 10 runs: from 11 s (20 atoms, 500 k-points) to 8.8 min (80 atoms, 5×5×5 k-mesh) on 16 vCPUs (AMD EPYC), summing to 23 min.", "r²SCAN relaxation in a fixed cell, 10 runs (80 atoms, 16 k-points): from 37 s (6 steps) to 3.3 min (10 steps) on 16 vCPUs (AMD EPYC), summing to 14 min.", "Together these used 9.9 vCPU-hours.", "Its runs, timed or not, include those on the perfect crystal, but not any shared ones behind its elements' energies and its competing phases."]}}